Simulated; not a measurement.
{"formula": "TmPO4", "space_group": "I4_1/amd", "property": "the optical frequencies, with the atoms that move in each", "method": {"name": "lattice dynamics at Γ, starting from the crystal as relaxed in revPBE", "program": "our DFT code", "run_in": "revPBE", "as_run": ["Our DFT code calculated the vibrations at Γ by perturbation theory in revPBE, for the relaxed crystal."], "in_general": "The harmonic frequencies at the zone centre of the primitive cell are calculated in the ground state's own method and magnetic order, for a metal or an insulator. They leave out the longitudinal shift, anharmonicity and the rest of the zone, so they can't show that a crystal is stable. Against 15 or more crystals' measurements, r²SCAN's and HSE06's highest frequency was typically 2 or 3% off, more if soft. Our DFT code gives the force constants, or VASP the forces on displaced atoms, from which our own scripts take them. The scripts impose the crystal's symmetry and the acoustic sum rule, and find the modes.", "caveats": ["Our PAW files hold the 4f electrons of Tm in the core, as those of a trivalent ion, so its 4f moments and levels are left out unless a method treats that shell by name."]}, "notes": ["Our DFT code calculated the vibrations at Γ by perturbation theory in revPBE, for the relaxed crystal."], "values": {"lowest_optical_vibration_at_Γ_in_cm⁻¹": 124, "highest_vibration_at_Γ_without_the_longitudinal_shift_in_cm⁻¹": 1005}, "structure": {"origin_choice": 2, "cell": {"a": 6.954, "c": 6.014}, "sites": [["Tm", "4a", 0, 0.75, 0.125], ["P", "4b", 0, 0.25, 0.375], ["O", "16h", 0, 0.0753, 0.2119]], "relaxed_in": "revPBE", "starting_structure": "a measured one from the Crystallography Open Database"}, "notes_on_the_results": {"notes": ["Optical vibrations at Γ in cm⁻¹, each with the element that has the largest share of its kinetic energy: 124 (×2, 89% Tm), 128 (96% Tm), 129 (100% O), 174 (×2, 46% O), 181 (×2, 81% O), 230 (100% O), 243 (55% O), 267 (×2, 75% O), 295 (68% O), 311 (100% O), 319 (×2, 98% O), 398 (100% O), 463 (100% O), 489 (×2, 74% O), 532 (100% O), 547 (×2, 80% O), 599 (67% O), 622 (71% O), 926 (100% O), 932 (×2, 57% O), 941 (100% O), 966 (×2, 58% O), 1003 (54% O), 1005 (60% O). In a polar crystal these are the transverse frequencies.", "Each element's frequency in cm⁻¹, if one of its atoms moved in every primitive cell, all in step, with the other atoms held, as a root mean square over sites and directions: Tm 136, P 700 and O 563. The root mean square of all the frequencies at Γ, with the three acoustic ones as zero, is 544 cm⁻¹."]}, "run_times": {"this_calculation": ["Our DFT code, revPBE DFPT Γ-point phonons with their ground state (12 atoms, 4×4×4 k-mesh): 38 s on 4 vCPUs (AMD EPYC)."]}}